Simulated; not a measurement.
{"formula": "Tm3B5O12", "space_group": "Pmna", "property": "point defect", "of": {"defect": "interstitial H"}, "method": {"name": "r²SCAN supercell at one k-point, searched from several starting structures in PBEsol, corrected for its size, and set against HSE06's band edges", "program": "VASP 6.6.1, with our DFT code for the band edges and the permittivity, and pydefect 0.10.1 for the correction", "known_error": "Hydrogen's levels were 0.07 eV from measured ones on average in eight semiconductors, though in wide gaps it came out deep where a shallow state is also seen; formation energies were 0.5 eV off for Schottky and Frenkel pairs, nearly all in halides, and a like calculation of neutral oxygen vacancies was 0.8 eV off."}, "notes": ["Charges from +1 to −1 were calculated, in a supercell of 160 atoms whose images lie 9.1 Å apart. There, at one mean-value k-point, away from Γ, VASP relaxed eleven defect structures with PBEsol, and then, with r²SCAN, the best at each charge that the defect held. A relaxation stops, often at its first step in the second functional, once it is predicted to gain under 4 meV more in the first or 8 meV in the second, and that gain is counted. One that runs out of steps may have up to 50 meV left. The size correction (after Kumagai and Oba) uses a static permittivity of 9.5 to 9.9 by axis.", "Aligned by the mean electrostatic potential, HSE06's valence-band top lies 0.82 eV below r²SCAN's, and its conduction-band bottom 0.38 eV above r²SCAN's, whose gap is 5.97 eV with the supercell's settings. The 4f electrons of Tm are held in the core, so any band edge, level or trapping that they would bring is left out. Unless it is said below, a deep level stays put while those edges move, so its depth changes by that edge's shift.", "Only its likeliest places were calculated, so a lower one may have been missed. Only the nearest neighbours are listed, so longer bonds may be left out. HSE06 often makes so wide a gap too narrow, by a few tenths of an eV or, in the widest, by over 2 eV, so levels may lie further from one edge or both than is given, and one just inside the true gap may be missed. The edges' error also passes into the formation energies of charged states, and of those with a shallow or localised carrier.", "The remaining notes are on the crystal's structure and ground state.", "The measured crystal that matches it was made under high pressure, and may be only metastable at normal pressure.", "Tm is calculated as trivalent, with its 4f electrons held in the core, so their moment and levels are left out. Its PAW file is pslibrary's, regenerated with an added f projector that was set by agreement with VASP.", "The gap in r²SCAN is usually too narrow, but the 4f levels that are left out, above all Pr's and Tb's, can really lie inside a wide gap, and make the real one narrower still."], "structure": {"cell": {"a": 12.738, "b": 4.569, "c": 12.42}, "sites": [["Tm", "4e", 0.1323, 0, 0], ["Tm", "8i", 0.1354, -0.0019, 0.3065], ["B", "4f", 0.3384, 0.5, 0], ["B", "4h", 0, 0.4567, 0.6263], ["B", "4h", 0, 0.4626, 0.8506], ["B", "8i", 0.2019, 0.4678, 0.1509], ["O", "4g", 0.25, 0.3402, 0.25], ["O", "4h", 0, 0.2417, 0.9301], ["O", "4h", 0, 0.2399, 0.3602], ["O", "4h", 0, 0.3034, 0.7386], ["O", "8i", 0.095, 0.3392, 0.1452], ["O", "8i", 0.0959, 0.3346, 0.5743], ["O", "8i", 0.2042, 0.2212, 0.8483], ["O", "8i", 0.2332, 0.3085, 0.4356]], "relaxed_in": "r²SCAN", "starting_structure": "a measured one from the Crystallography Open Database"}, "values": {"host_band_gap_eV": 7.17, "stable_charges": [1, -1], "transition_levels": [{"charges": "+1/-1", "above_valence_band_eV": 5.04, "below_conduction_band_eV": 2.13}], "formation_energy_with_fermi_level_at_valence_band_top_eV": {"+1": -2.42, "-1": 7.65}, "formation_energy_with_fermi_level_in_mid_gap_eV": 1.16, "growth_for_these_energies": {"favours_the_defect": "most", "chemical_potentials_from_elements_at_0_K_eV": {"H": -0.71}, "in_equilibrium_with": ["H₂ gas at 1000 K and 1 bar"]}}, "ground_state": {"method": "r²SCAN", "program": "our DFT code", "energy_above_hull_meV_per_atom": 5, "magnetic_order_without_4f_moments": "none"}, "notes_on_the_results": {"notes": ["The level (+1/−1) takes more than one electron at once (negative U), and there the charge 0 lies 1.05 eV higher.", "At a charge of +1, it has 1 O at 1.08 Å. At a charge of −1, it has 2 Tm at 2.04 Å, 4 O at 2.14 to 2.19 Å and 2 B at 2.45 Å.", "With the Fermi level at the valence-band top, the formation energy is 3.66 eV at a charge of 0. By these runs that charge is never stable.", "H₂ is taken as no richer than at 1000 K and 1 bar, and all else is at 0 K. Steam and hydrogen's other gaseous compounds are counted only as solids at 0 K, so in a crystal that hydrogen reduces easily the true formation energy is higher. With the Fermi level less than 2.42 eV above the valence-band top its energy is below zero, so it would form until it had pushed the Fermi level back."]}, "run_times": {"this_property": ["Our DFT code, r²SCAN single point (80 atoms, 12 k-points): 53 s on 16 vCPUs (Intel Xeon).", "Our DFT code, HSE06 single point with band energies (80 atoms, 8 k-points, bands at 2 k-points): 10 min on 32 vCPUs (Intel Xeon).", "Our DFT code, r²SCAN single point with band energies (80 atoms, 32 k-points, bands at 4 k-points): 40 s on 16 vCPUs (Intel Xeon).", "Our DFT code, r²SCAN DFPT Γ-point phonons, permittivity and Born charges with their ground state (80 atoms, 12 k-points): 76 min on 16 vCPUs (Intel Xeon).", "pydefect, finite-size charge corrections, 12 runs: 3 to 4 s each on 4 vCPUs (AMD EPYC), summing to 39 s.", "Its runs, timed or not, include those on the perfect crystal, and any on an element, but not those behind its hull of competing phases."]}}